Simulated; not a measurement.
{"formula": "K3SnGe2Br9", "space_group": "P-3m1", "property": "refractive index and optical absorption", "method": {"name": "r²SCAN+rVV10 by independent particles, moved to HSE06's gap, without excitons, local fields, phonons or spin–orbit coupling", "program": "dft", "known_error": "In our tests on 54 crystals with direct gaps over 1.2 eV, it missed the refractive index measured below the gap by 3% on average, while Abbe numbers were about a quarter too high, and absorption near the edge was often only half the measured."}, "notes": ["The onsets share the error of HSE06's gap. In our tests on 31 oxides and halides of Zn, Cd, Ga, In, Ge, Sn or Sb, HSE06's gap was nearly always narrower than the measured one, by 0.55 eV on average.", "If this is a halide perovskite, its gap with the coupling is far too narrow: in our tests by 0.5 eV with germanium, and in static cubic cells by 1.1 to 2.1 with tin and 1.5 with lead.", "The remaining notes are on the crystal's structure and ground state.", "The ground state's two gaps alone don't show whether spin–orbit coupling has inverted the bands.", "With spin–orbit coupling a gap in r²SCAN+rVV10 is usually too narrow, unless the bands are inverted, so it needn't be nearer the real one than the gap without."], "caution": "Some of these results are doubtful; see the notes after them.", "structure": {"cell": {"a": 7.777, "c": 9.783}, "sites": [["K", "1a", 0, 0, 0], ["K", "2d", "1/3", "2/3", 0.2798], ["Sn", "1b", 0, 0, 0.5], ["Ge", "2d", "1/3", "2/3", 0.8344], ["Br", "3e", 0.5, 0, 0], ["Br", "6i", 0.1685, 0.8315, 0.679]], "relaxed_in": "r²SCAN+rVV10", "starting_structure": "a calculated one from the Alexandria database"}, "values": {"refractive_index_at_long_wavelengths": 2.62, "electronic_permittivity": 6.87, "refractive_index_at_589_nm": 2.88, "refractive_index_at_589_nm_by_polarisation": {"across c": 2.85, "along c": 2.92}, "birefringence_at_long_wavelengths": 0.028, "birefringence_at_589_nm": 0.07, "abbe_number": null, "onset_of_direct_absorption_at_1_per_μm_eV": 0.79, "onset_above_band_gap_eV": 0.05, "onset_of_direct_absorption_at_10_per_μm_eV": 1.84, "direct_absorption_at_589_nm_per_μm": 15, "efficiency_of_an_ideal_solar_cell_0.5_μm_thick_by_direct_absorption_percent": 23.3}, "ground_state": {"method": "r²SCAN+rVV10", "program": "dft", "energy_above_hull_meV_per_atom": 71, "magnetic_order": "none"}, "notes_on_the_results": {"notes": ["Every transition is moved up by 0.29 eV, which makes the least direct gap 0.74 eV, as in HSE06. That is also its band gap.", "The transition across r²SCAN+rVV10's least direct gap, at A, is allowed: its Kane energy 2|p|²/m is 7.38 eV, as a mean over polarisations (11 across c and 0.00 along c). That is summed over the 2 transitions within about 0.03 eV of the lowest. Another strong transition lies only 0.03 eV higher, and isn't counted.", "The polarisations' onsets lie close together: their spread, from where one reaches 1 per μm to where all do, is 0.03 eV.", "Up to 8 eV, the mean ε₂, smoothed by 0.1 eV, has peaks of 6.2 at 2.5 eV and 3.8 at 5.0 eV.", "Light of 589 nm lies above the direct gap, so the index there is the real part of a complex one, which we haven't tested and which can change fast with the wavelength. The mean index doesn't rise from 656 nm to 486, where it is 2.83 and 2.58, so it has no Abbe number.", "Sunlight (AM1.5G) offers 58.3 mA/cm² above the band gap of 0.74 eV, of which a film 500 nm thick on a mirror, with no reflection at its front, absorbs 55.0. With only the radiative loss of a perfect absorber with that gap, a film's efficiency would be 23.3%.", "Where absorption is strong near so narrow a direct gap, a small error in that gap changes the index greatly, even at long wavelengths. So the index, the permittivity and any birefringence may be far off.", "Spin–orbit coupling, which is left out, narrows the least direct gap by 0.24 eV, and may move the onsets by as much. A solar cell's efficiency could be far from this one.", "The remaining notes are on the crystal's structure and ground state.", "In r²SCAN+rVV10, a gap as narrow as this crystal's is often half the real one, or less."]}, "run_times": {"this_property": ["HSE06 single point with band energies (15 atoms, 36 k-points, bands at 1 k-point): 29 s on 16 vCPUs (Intel Xeon).", "r²SCAN+rVV10 single point with independent-particle optics (15 atoms, 100 k-points, 154 bands, k·p interpolation between the k-points): 1.9 min on 4 vCPUs (Intel Xeon).", "r²SCAN+rVV10 single point with independent-particle optics (15 atoms, 100 k-points, 1 k-point for the optics, 21 empty bands): 12 s on 16 vCPUs (Intel Xeon).", "Together these used 19 vCPU-minutes."]}}